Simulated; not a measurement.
{"formula": "PdPtSn", "space_group": "P2_1/m", "property": "relaxed structure and formation energy", "method": {"name": "r²SCAN", "program": "our DFT code", "known_error": "On alloys and other crystals with few anions or none in our tests, it missed measured formation enthalpies by 0.05 eV per atom and volumes by 1.5% on average. Its competing phases and elements may have used any of our builds. Put on one zero, their energies agreed within 0.13 meV per atom in nine of ten, but about one magnetic run in fifty ended in another state."}, "notes": ["A learned potential took the relaxation's first steps, and DFT finished it. No distortion of lower symmetry was looked for, except any that an order of spins or orbitals brings, so the crystal may be unstable against one.", "The values with spin–orbit coupling rest on a further run, with no atom moved. All the others leave it out. In our tests on six compounds, our DFT code and VASP differed by 0.01 eV per atom on average in the coupling's effect on the formation energy.", "The hull is built from a list of measured and predicted phases of these elements, in the same method. Most of those were relaxed by a learned potential and then loosely by DFT, which in a few left the potential's cell as it was.", "In our tests the cohesive energies of 22 transition metals missed by 0.4 eV per atom on average, and a compound carries its elements' errors in proportion.", "The states at the Fermi level are averaged over about 0.1 eV.", "The formation energy is relative to fcc Pd (ferromagnetic in r²SCAN, unlike the real metal; the moments lower that metal by about 10 meV per Pd atom), fcc Pt and grey Sn.", "Our list of phases has no other structure of this formula, so none was compared.", "r²SCAN puts grey tin, the reference for Sn, about 0.1 eV per atom too far below white tin, the metal (against the real difference in Mehl et al., arXiv:2010.07168). So a metal's formation energy can be about 0.1 eV too high for each Sn atom, as our fit to measured intermetallics also finds, with a wide scatter. That changes its energy above the hull only where elemental Sn is a competing phase."], "values": {"formation_energy_eV_per_atom": -0.482, "energy_above_hull_meV_per_atom": 41, "cohesive_energy_eV_per_atom": 4.83, "band_gap_eV": 0.0, "states_at_fermi_level_per_eV_per_atom": 0.27, "unenhanced_sommerfeld_coefficient_mJ_per_K2_per_mol_of_atoms": 0.63, "density_g_per_cm3": 13.28, "volume_Å3_per_atom": 17.51, "magnetic_order": "none", "formation_energy_with_spin_orbit_eV_per_atom": -0.455, "band_gap_with_spin_orbit_eV": 0.0, "states_at_fermi_level_with_spin_orbit_per_eV_per_atom": 0.27, "dimensions_of_bonding": 3, "is_polar": false, "nearest_neighbours_Å": {"Pd–Sn": 2.64, "Pt–Sn": 2.71}, "neighbours": {"Pd": "5 Sn (1 at 2.64 and 4 at 2.86 Å), 2 Pd at 2.99 Å and 4 Pt (2 at 3.00, 1 at 3.07 and 1 at 3.10 Å)", "Pt": "4 Sn (3 at 2.71 and 1 at 2.74 Å), 4 Pt (2 at 2.82 and 2 at 2.83 Å) and 4 Pd (2 at 3.00, 1 at 3.07 and 1 at 3.10 Å) [cuboctahedron]", "Sn": "5 Pd (1 at 2.64 and 4 at 2.86 Å) and 4 Pt (3 at 2.71 and 1 at 2.74 Å)"}, "shortest_distances_of_other_pairs_Å": {"Sn–Sn": 3.65}, "lowest_mixture_of_other_formulas": [{"formula": "Pd2PtSn", "space_group": "P4/mmm", "share_of_atoms": 0.667, "formation_energy_eV_per_atom": -0.481, "structure_is_from": "Alexandria"}, {"formula": "PtSn", "space_group": "P6_3/mmc", "share_of_atoms": 0.333, "formation_energy_eV_per_atom": -0.607, "structure_is_from": "the Materials Project"}], "energy_above_that_mixture_meV_per_atom": 41}, "structure": {"cell": {"a": 4.062, "b": 3.925, "c": 6.657, "beta": 98.11}, "sites": [["Pd", "2e", 0.1637, 0.25, 0.1512], ["Pt", "2e", 0.7518, 0.25, 0.5036], ["Sn", "2e", 0.3206, 0.25, 0.7802]], "relaxed_in": "r²SCAN", "before_relaxation": {"source": "a calculated one from the Alexandria database", "space_group": "P2_1/m", "cell": {"a": 4.079, "b": 3.956, "c": 6.723, "beta": 98.8}, "sites": [["Pd", "2e", 0.1586, 0.25, 0.1518], ["Pt", "2e", 0.7517, 0.25, 0.5035], ["Sn", "2e", 0.3266, 0.25, 0.7828]]}}, "notes_on_the_results": {"notes": ["The relaxed crystal is itself among the listed phases, one from Alexandria.", "No lower state came from starting with parallel spins.", "Its electrons could fill whole bands, but these overlap the next by at least 1.11 eV."]}, "run_times": {"relaxation_and_ground_state": ["The learned potential PET-MAD, first guess at the structure, which DFT may not use (6 atoms): 12 s on 4 vCPUs (AMD EPYC).", "Our DFT code, r²SCAN single point, 5 runs (6 atoms): from 8 s (324 k-points, light settings) to 21 s (858 k-points) on 4 vCPUs (Intel Xeon), summing to 76 s.", "Our DFT code, r²SCAN relaxation, 2 runs (6 atoms): 10 s (360 k-points, 6 steps) and 16 s (858 k-points, 5 steps) on 16 vCPUs (AMD EPYC).", "Our DFT code, r²SCAN single point with band energies (6 atoms, 400 k-points, bands at 542 k-points): 7 s on 16 vCPUs (AMD EPYC).", "Our DFT code, r²SCAN single point with density of states (6 atoms, 192 k-points, 1,536-point k-mesh for the density of states): 7 s on 16 vCPUs (AMD EPYC).", "Our DFT code, r²SCAN+SOC single point with density of states (6 atoms, 192 k-points, 1,536-point k-mesh for the density of states): 30 s on 16 vCPUs (AMD EPYC).", "Together these used 25 vCPU-minutes."]}}